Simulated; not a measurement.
{"formula": "Rb2CaThS4", "space_group": "P2/m", "property": "refractive index and optical absorption", "method": {"name": "r²SCAN+rVV10 by independent particles, moved to HSE06's gap, without excitons, local fields, phonons or spin–orbit coupling", "program": "dft", "known_error": "In our tests on 54 crystals with direct gaps over 1.2 eV, it missed the refractive index measured below the gap by 3% on average, while Abbe numbers were about a quarter too high, and absorption near the edge was often only half the measured."}, "notes": ["The onsets share the error of HSE06's gap. In our tests on 150 semiconductors to which it gave 1 to 4 eV, HSE06 missed the measured gap by 0.3 eV on average, and was up to about 1 eV too narrow in ionic ones.", "The remaining notes are on the crystal's structure and ground state.", "The gap in r²SCAN+rVV10 is typically 20 to 30% too narrow, by our tests."], "structure": {"cell": {"a": 7.175, "b": 4.212, "c": 7.979, "beta": 107.66}, "sites": [["Rb", "1a", 0, 0, 0], ["Rb", "1e", 0.5, 0.5, 0], ["Ca", "1f", 0, 0.5, 0.5], ["Th", "1g", 0.5, 0, 0.5], ["S", "2m", 0.2423, 0, 0.6959], ["S", "2n", 0.2742, 0.5, 0.3016]], "relaxed_in": "r²SCAN+rVV10", "starting_structure": "a calculated one from the Alexandria database"}, "values": {"refractive_index_at_long_wavelengths": 2.1, "electronic_permittivity": 4.4, "refractive_index_at_589_nm": 2.19, "refractive_index_at_589_nm_by_polarisation": {"at 35° from c": 2.12, "along b": 2.21, "at 18° from a": 2.23}, "birefringence_at_long_wavelengths": 0.09, "birefringence_at_589_nm": 0.11, "abbe_number": 16, "onset_of_direct_absorption_at_1_per_μm_eV": 3.72, "onset_above_band_gap_eV": 0.53, "onset_of_direct_absorption_at_10_per_μm_eV": 4.13, "direct_absorption_at_589_nm_per_μm": 0, "efficiency_of_an_ideal_solar_cell_0.5_μm_thick_by_direct_absorption_percent": 0.9}, "ground_state": {"method": "r²SCAN+rVV10", "program": "dft", "energy_above_hull_meV_per_atom": 6, "magnetic_order": "none"}, "notes_on_the_results": {"notes": ["Every transition is moved up by 0.53 eV, which makes the least direct gap 3.27 eV, as in HSE06. The band gap in HSE06 is 3.18 eV, and without phonons nothing is absorbed between the two.", "The transition across r²SCAN+rVV10's least direct gap, at Γ, is weak: its Kane energy 2|p|²/m is 0.09 eV, as a mean over polarisations. That is summed over the 2 transitions within about 0.03 eV of the lowest. The first transition at that point whose mean Kane energy is 1 eV or more lies 0.69 eV higher.", "Direct absorption that is under 1 per μm, but can still matter in a thick piece, begins at the least direct gap of 3.27 eV.", "Some polarisation reaches 1 per μm at 3.39 eV, and at 4.08 eV all of them do, a spread of 0.69 eV. The first polarisation lies at 51° from a and the last at 26° from c, 82° apart. In between, the strongest absorption falls back to 1.1 per μm, at 3.56 eV.", "Up to 10 eV, the mean ε₂, smoothed by 0.1 eV, has peaks of 6.2 at 5.4 eV and 5.8 at 8.5 eV.", "Sunlight (AM1.5G) offers 1.1 mA/cm² above the band gap of 3.18 eV, of which a film 500 nm thick on a mirror, with no reflection at its front, absorbs 0.4 by direct transitions. With only the radiative loss of a perfect absorber with that gap, a film's efficiency would be 0.9%."]}, "run_times": {"this_property": ["HSE06 single point with band energies (8 atoms, 48 k-points, bands at 4 k-points): 17 s on 16 vCPUs (Intel Xeon).", "r²SCAN+rVV10 single point with independent-particle optics (8 atoms, 80 k-points, 91 bands, k·p interpolation between the k-points): 67 s on 4 vCPUs (Intel Xeon).", "r²SCAN+rVV10 single point with independent-particle optics (8 atoms, 80 k-points, 1 k-point for the optics, 35 empty bands): 29 s on 4 vCPUs (Intel Xeon).", "Together these used 11 vCPU-minutes."]}}